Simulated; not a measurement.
{"formula": "SrCuScSe3", "space_group": "P2_1/m", "property": "refractive index and optical absorption", "method": {"name": "r²SCAN by independent particles, moved to HSE06's gap, without excitons, local fields, phonons or spin–orbit coupling", "program": "dft", "known_error": "In our tests on 54 crystals with direct gaps over 1.2 eV, it missed the refractive index measured below the gap by 3% on average, while Abbe numbers were about a quarter too high, and absorption near the edge was often only half the measured."}, "notes": ["The onsets share the error of HSE06's gap. In our tests on 80 compounds of Cu or Ag, HSE06 missed the measured gap by 0.35 eV on average, and was usually too narrow.", "The remaining notes are on the crystal's structure and ground state.", "r²SCAN puts Cu's and Ag's filled d levels too high, so such a compound's gap is typically 0.6 to 1.1 eV too narrow, and can close."], "caution": "Some of these results are doubtful; see the notes after them.", "structure": {"cell": {"a": 8.25, "b": 3.975, "c": 8.936, "beta": 105.5}, "sites": [["Sr", "2e", 0.1986, 0.25, 0.2465], ["Cu", "2e", 0.0796, 0.25, 0.5853], ["Sc", "2e", 0.676, 0.25, 0.1618], ["Se", "2e", 0.1067, 0.25, 0.8649], ["Se", "2e", 0.5533, 0.25, 0.8432], ["Se", "2e", 0.7656, 0.25, 0.4726]], "relaxed_in": "r²SCAN", "starting_structure": "a calculated one from the Open Quantum Materials Database"}, "values": {"refractive_index_at_long_wavelengths": 2.63, "electronic_permittivity": 6.92, "refractive_index_at_589_nm": 2.95, "refractive_index_at_589_nm_by_polarisation": {"at 29° from a": 2.77, "along b": 2.96, "at 45° from c": 3.11}, "birefringence_at_long_wavelengths": 0.18, "birefringence_at_589_nm": 0.342, "abbe_number": null, "onset_of_direct_absorption_at_1_per_μm_eV": 2.16, "onset_above_band_gap_eV": 0.86, "onset_of_direct_absorption_at_10_per_μm_eV": 2.79, "direct_absorption_at_589_nm_per_μm": 0.82, "efficiency_of_an_ideal_solar_cell_0.5_μm_thick_by_direct_absorption_percent": 13.5}, "ground_state": {"method": "r²SCAN", "program": "dft", "energy_above_hull_meV_per_atom": 6, "magnetic_order": "none"}, "notes_on_the_results": {"notes": ["Every transition is moved up by 0.64 eV, which makes the least direct gap 1.30 eV, as in HSE06. That is also its band gap.", "The transition across r²SCAN's least direct gap, at Γ, is forbidden or nearly so: its Kane energy 2|p|²/m is under 0.01 eV. The first transition at that point whose mean Kane energy is 1 eV or more lies 1.52 eV higher.", "Direct absorption that is under 1 per μm, but can still matter in a thick piece, begins at the least direct gap of 1.30 eV.", "Some polarisation reaches 1 per μm at 1.93 eV, and at 2.23 eV all of them do, a spread of 0.30 eV. The first polarisation lies at 38° from a and the last along b, 90° apart.", "Up to 8 eV, the mean ε₂, smoothed, has peaks of 6.0 at 3.4 eV and 8.2 at 6.1 eV.", "Light of 589 nm lies above the direct gap, so the index there is the real part of a complex one, which we haven't tested and which can change fast with the wavelength. The mean index rises by 0.3967 from 656 to 486 nm, for an Abbe number of 4.9, which doesn't count, since the crystal absorbs at or near those wavelengths.", "Sunlight (AM1.5G) offers 35.8 mA/cm² above the band gap of 1.30 eV, of which a film 500 nm thick on a mirror, with no reflection at its front, absorbs 15.0. With only the radiative loss of a perfect absorber with that gap, a film's efficiency would be 13.5%.", "The remaining notes are on the crystal's structure and ground state.", "The crystal lies 6 meV per atom above another structure of this formula, one from OQMD in space group Cmcm."]}, "run_times": {"this_property": ["HSE06 single point with band energies (12 atoms, 48 k-points, bands at 2 k-points): 43 s on 16 vCPUs (AMD EPYC).", "r²SCAN single point with independent-particle optics, 2 runs (12 atoms, 120 k-points): 52 s (1 k-point for the optics, 38 empty bands) and 22 min (73 empty bands) on 4 vCPUs (AMD EPYC).", "Together these used 1.7 vCPU-hours."]}}